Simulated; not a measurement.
{"formula": "Ba2NiCuP2", "space_group": "P-6m2", "property": "electric field gradients and quadrupole couplings", "method": {"name": "r²SCAN", "program": "our DFT code", "known_error": "In our tests on 74 crystals, 83 quadrupole couplings of various elements lay typically 10% from the measured ones, and within 25% four times in five, though small ones can be far off."}, "notes": ["The gradients are for atoms at rest. Vzz is the tensor's principal value of largest size. A coupling is the size of eQVzz/h, for the isotope's tabulated quadrupole moment Q (Stone, IAEA, INDC(NDS)-0833, 2021). A site's number counts its element's sites in the structure's order.", "The gradient at Ni is less sure than the known error says. In our repeats of gradients over 0.3 × 10²¹ V/m² that passed our other checks, our DFT code's and VASP's sizes differed by over a quarter at 17 of 48 sites of Ni and 12 of 44 of Ir, against 4% of all others."], "caution": "Some of these results are doubtful; see the notes after them.", "values": {"sites": {"Ba": {"Vzz_1e21_V_per_m2": -13.6, "asymmetry": 0.0, "isotope": "137Ba", "quadrupole_coupling_size_MHz": 77.4, "highest_NQR_line_MHz": 38.7}, "Ni": {"Vzz_1e21_V_per_m2": 1.72, "asymmetry": 0.0, "isotope": "61Ni", "quadrupole_coupling_size_MHz": 6.73, "highest_NQR_line_MHz": 3.36}, "Cu": {"Vzz_1e21_V_per_m2": 10.5, "asymmetry": 0.0, "Vzz_axis": "along c", "isotope": "63Cu", "quadrupole_coupling_size_MHz": 55.6, "highest_NQR_line_MHz": 27.8}, "P1": {"Vzz_1e21_V_per_m2": -2.91, "asymmetry": 0.0}, "P2": {"Vzz_1e21_V_per_m2": -3.31, "asymmetry": 0.0}}}, "structure": {"cell": {"a": 4.072, "c": 9.472}, "sites": [["Ba", "2g", 0, 0, 0.2443], ["Ni", "1c", "1/3", "2/3", 0], ["Cu", "1f", "2/3", "1/3", 0.5], ["P", "1d", "1/3", "2/3", 0.5], ["P", "1e", "2/3", "1/3", 0]], "relaxed_in": "r²SCAN", "starting_structure": "a calculated one from the Open Quantum Materials Database"}, "ground_state": {"method": "r²SCAN", "program": "our DFT code", "energy_above_hull_meV_per_atom": 86, "magnetic_order": "none"}, "notes_on_the_results": {"notes": ["By Löwdin's projections, Cu's d orbitals hold 9.71 electrons, and dxy + dx²−y² − (dxz + dyz)/2 − dz² is −0.05, with z along the axis of Vzz. These counts move charge from anions to cations, so they compare only between sites with like neighbours, and to about 0.03 electron. A positive imbalance makes Vzz more positive, but uneven p orbitals, which aren't counted, often outweigh it.", "At Ba, Ni, P1 and P2, a coarser mesh of k-points may change the gradient by up to a quarter, or by 0.04 × 10²¹ V/m² where it is small."]}, "run_times": {"this_property": ["Our DFT code, r²SCAN single point with electric field gradients (6 atoms, 3,600 k-points): 32 s on 16 vCPUs (Intel Xeon).", "Our DFT code, r²SCAN single point with electric field gradients (6 atoms, 1,792 k-points): 49 s on 4 vCPUs (Intel Xeon).", "Our DFT code, r²SCAN single point (6 atoms, 864 k-points): 39 s on 4 vCPUs (Intel Xeon).", "Together these used 14 vCPU-minutes."]}}